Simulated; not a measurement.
{"formula": "RhO2", "space_group": "Pa-3", "property": "magnetic moments under pressure", "method": {"name": "r²SCAN, from cells of slightly less and more volume with the shape and atoms relaxed, at 0 K", "program": "dft", "known_error": "In our tests of r²SCAN on three strongly magnetic metals, the net moment's fall with pressure was within 12% of the measured one in two of them, but three times too small in YFe₂, and in 29 crystals whose d ln m/d ln V was 1 or more, another meta-GGA found no magnetic order in half, and typically differed by a factor of two in the rest."}, "notes": ["The remaining notes are on the crystal's structure and ground state.", "Without a U, r²SCAN can turn an insulating oxide or halide with moments into a metal.", "r²SCAN can give a metal moments that are too large, or that the real one lacks, and can choose the wrong order."], "caution": "The crystal's structure or ground state is in some doubt; see the notes after the results.", "values": {"log_moment_slope_with_log_volume": 2.01, "hydrostatic_bulk_modulus_GPa": 283}, "structure": {"cell": {"a": 4.843}, "sites": [["Rh", "4a", 0, 0, 0], ["O", "8c", 0.3527, 0.3527, 0.3527]], "relaxed_in": "r²SCAN", "starting_structure": "a calculated one from the Open Quantum Materials Database"}, "ground_state": {"method": "r²SCAN", "program": "dft", "energy_above_hull_meV_per_atom": 56, "magnetic_order": "ferromagnetic"}, "notes_on_the_results": {"notes": ["With 2% less and more volume (steps of 0.02 in ln V), and the shape and atoms relaxed, in the same magnetic order, the pressure changes by +5.91 and −5.42 GPa, which is a bulk modulus of 283 GPa.", "The integral of the spin density's size, which is 0.27 μB per atom, changes by −4.69% when squeezed and by +3.35% when stretched, so d ln m/d ln V is 2.01. The net moment changes by −0.036 and +0.026 μB per formula unit.", "The remaining notes are on the crystal's structure and ground state.", "The crystal lies 56 meV per atom above another structure of this formula, a measured one (COD 1538934) in space group P4_2/mnm.", "The ground state leaves out spin–orbit coupling, which is strong on Rh, and can change or remove the moments, and with them the order and any gap."]}, "run_times": {"this_property": ["r²SCAN relaxation in a fixed cell, 3 runs (12 atoms, 864 k-points, spin-polarised, 3 steps): 12 to 17 s each on 16 vCPUs (AMD EPYC), summing to 42 s."]}}